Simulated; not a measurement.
{"formula": "Rb3InV2O8", "space_group": "P-3m1", "property": "spin–orbit splittings at the band edges", "method": {"name": "r²SCAN with spin–orbit coupling", "program": "dft", "known_error": "In our tests on 11 semiconductors with no atom heavier than tellurium, r²SCAN's split-off energies were typically 5% under the measured ones (in Carrier and Wei, arXiv:cond-mat/0403409), while its gaps are usually too narrow, and its spin splittings have had only one test against measurement (Sakano et al., arXiv:1205.3005)."}, "notes": ["The bands, and so the gap, were made self-consistent with spin–orbit coupling, with no atom moved.", "The crystal has an inversion, which with time reversal keeps every level twofold, so no band's spins are split.", "The remaining notes are on the crystal's structure and ground state.", "In a chromate or an alkali metal's vanadate, the gap in r²SCAN can be too wide, as four were by 15 to 23% in our tests."], "values": {"r²SCAN_gap_without_the_coupling_eV": 3.9, "r²SCAN_gap_with_the_coupling_eV": 3.9, "valence_top_at": "M", "conduction_bottom_at": "M", "valence_spin_splitting_meV": 0, "valence_spin_splitting_coefficient_α_eV_Å": 0, "conduction_spin_splitting_meV": 0, "conduction_spin_splitting_coefficient_α_eV_Å": 0}, "structure": {"cell": {"a": 5.881, "c": 7.79}, "sites": [["Rb", "1a", 0, 0, 0], ["Rb", "2d", "1/3", "2/3", 0.2986], ["In", "1b", 0, 0, 0.5], ["V", "2d", "1/3", "2/3", 0.7353], ["O", "2d", "1/3", "2/3", 0.9468], ["O", "6i", 0.1725, 0.8275, 0.6622]], "relaxed_in": "r²SCAN", "starting_structure": "a calculated one, made by putting other elements into a structure from the Materials Project or the Crystallography Open Database and relaxing it with the learned potential PET-OMat"}, "ground_state": {"method": "r²SCAN", "program": "dft", "energy_above_hull_meV_per_atom": 0, "magnetic_order": "none"}, "notes_on_the_results": {"notes": ["Without the coupling, neither edge is a threefold level that lies clear of the other bands, so no split-off energy is given."]}, "run_times": {"this_property": ["r²SCAN+SOC single point with band energies (14 atoms, 48 k-points, with a search for the band edges over many further k-points): 8 s on 16 vCPUs (AMD EPYC)."]}}